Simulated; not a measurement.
{"formula": "TaTeSe", "space_group": "P2_1/m", "property": "electric field gradients and quadrupole couplings", "method": {"name": "r²SCAN+rVV10", "program": "dft", "known_error": "In our tests on 74 crystals, 83 quadrupole couplings of various elements lay typically 10% from the measured ones, and within 25% four times in five, though small ones can be far off."}, "notes": ["The gradients are for atoms at rest. Vzz is the tensor's principal value of largest size. A coupling is the size of eQVzz/h, for the isotope's tabulated quadrupole moment Q (Stone, IAEA, INDC(NDS)-0833, 2021).", "Spin–orbit coupling is left out, which can move the gradients at and beside Ta and Te. In our tests it moved some heavy elements' by next to nothing, and Bi's in Bi₂Se₃ by over half."], "caution": "Some of these results are doubtful; see the notes after them.", "values": {"sites": {"Ta": {"Vzz_1e21_V_per_m2": -17.9, "asymmetry": 0.02, "Vzz_axis": "at 46° to its shortest bond (to Se)", "isotope": "181Ta", "quadrupole_coupling_size_MHz": 1368, "highest_NQR_line_MHz": 293}, "Te": {"Vzz_1e21_V_per_m2": 9.28, "asymmetry": 0.95}, "Se": {"Vzz_1e21_V_per_m2": -2.74, "asymmetry": 0.83}}}, "structure": {"cell": {"a": 6.218, "b": 3.598, "c": 6.709, "beta": 91.34}, "sites": [["Ta", "2e", 0.2332, 0.25, 0.0032], ["Te", "2e", 0.5903, 0.25, 0.2676], ["Se", "2e", 0.9085, 0.25, 0.7565]], "relaxed_in": "r²SCAN+rVV10", "starting_structure": "a calculated one from the Alexandria database"}, "ground_state": {"method": "r²SCAN+rVV10", "program": "dft", "energy_above_hull_meV_per_atom": 47, "magnetic_order": "none"}, "notes_on_the_results": {"notes": ["By Löwdin's projections, Ta's d orbitals hold 4.00 electrons, and dxy + dx²−y² − (dxz + dyz)/2 − dz² is −0.14, with z along the axis of Vzz. These counts move charge from anions to cations, so they compare only between sites with like neighbours, and to about 0.03 electron. A positive imbalance makes Vzz more positive, but uneven p orbitals, which aren't counted, often outweigh it.", "At Te and Se, a coarser mesh of k-points may change the gradient by up to a quarter, or by 0.04 × 10²¹ V/m² where it is small.", "Where the asymmetry is near 1, Vzz's sign and axis say little."]}, "run_times": {"this_property": ["r²SCAN+rVV10 single point with electric field gradients, 2 runs (6 atoms): 15 s (1,200 k-points) and 24 s (2,592 k-points) on 16 vCPUs (AMD EPYC).", "r²SCAN+rVV10 single point (6 atoms, 560 k-points): 14 s on 16 vCPUs (AMD EPYC).", "Together these used 14 vCPU-minutes."]}}